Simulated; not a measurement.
{"formula": "Ca3N2", "space_group": "R-3c", "property": "point defect", "of": {"defect": "interstitial N"}, "method": {"name": "DD-RSH-CAM supercell at one k-point, with the atoms held where r²SCAN left them after a search in PBEsol, and corrected for its size", "program": "VASP 6.6.1, with our DFT code for the band gap and the permittivities, and pydefect 0.10.1 for the correction"}, "notes": ["Charges from +1 to −3 were calculated, in a supercell of 60 atoms whose images lie 10.9 Å apart. There, at one mean-value k-point, away from Γ, VASP relaxed 18 defect structures with PBEsol, and then, with r²SCAN, the best at each charge that the defect held. A relaxation stops, often at its first step in the second functional, once it is predicted to gain under 4 meV more in the first or 8 meV in the second, and that gain is counted. One that runs out of steps may have up to 50 meV left. The size correction (after Kumagai and Oba) uses a static permittivity of 13 to 20 by axis.", "VASP then ran DD-RSH-CAM on four of the defect's structures and on the perfect cell, with the atoms held. Those are the states that were stable in r²SCAN or might become so, and the hybrid hasn't tested any other charge. The valence-band top is the perfect cell's highest level, moved by r²SCAN's step from its k-point to the true top, and the gap of 2.0 eV is DD-RSH-CAM's by our DFT code. DD-RSH-CAM's share of exact exchange falls from 100% at short range to 17% at long range, which is the inverse of the crystal's electronic permittivity, and is half way between at 0.4 Å.", "Each charge's spin was chosen at a k-point that splits degenerate levels, and in PBEsol unless another came close there, so a higher one may be the true one. Only the nearest neighbours are listed, so longer bonds may be left out.", "The remaining notes are on the crystal's structure and ground state.", "A real form can lie above another if it is made at high pressure or temperature. DFT can also misrank two forms, as r²SCAN puts rutile above anatase, and hcp Co above bcc.", "The gap in r²SCAN is typically 20 to 30% too narrow, by our tests."], "caution": "Some of these results are doubtful; see the notes after them.", "values": {"host_band_gap_eV": 2.02, "stable_charges": [1, 0, -1], "transition_levels": [{"charges": "+1/0", "above_valence_band_eV": 1.62, "below_conduction_band_eV": 0.41}, {"charges": "0/-1", "above_valence_band_eV": 1.84, "below_conduction_band_eV": 0.19}]}, "structure": {"cell": {"a": 6.162, "c": 16.507}, "sites": [["Ca", "18e", 0.2991, 0, 0.25], ["N", "12c", 0, 0, 0.1461]], "relaxed_in": "r²SCAN", "starting_structure": "a calculated one from the Materials Project"}, "ground_state": {"method": "r²SCAN", "program": "our DFT code", "energy_above_hull_meV_per_atom": 17, "magnetic_order": "none"}, "notes_on_the_results": {"notes": ["As the Fermi level rises through the gap, the defect's charge goes from +1 to 0, then −1. (+1/0) lies 1.62 eV above the valence-band top and 0.41 eV below the conduction-band bottom. (0/−1) lies 1.84 eV above the valence-band top and 0.19 eV below the conduction-band bottom.", "Counting from the valence-band top, the study from r²SCAN's energies, in HSE06's gap of 1.7 eV, has (+1/0) at 1.13 eV; (0/−1) at 1.32 eV. That puts (+1/0) 0.59 eV and (0/−1) 0.39 eV below HSE06's conduction-band bottom.", "At a charge of −1, it has 1 N at 1.62 Å. At a charge of 0, with one unpaired electron and 88% of the atoms' spin on two N, it has 1 N at 1.40 Å. At a charge of +1, with two unpaired electrons and 89% of the atoms' spin on two N, it has 1 N at 1.31 Å.", "At a charge of +1, DD-RSH-CAM leaves a force of 2.0 eV/Å, net of any in the perfect cell, on an atom, so that state might gain up to some tenths of an eV by relaxing.", "The charge 0 is stable by only 0.11 eV, which is within this method's error, so it may not be stable at all.", "The remaining notes are on the crystal's structure and ground state.", "The crystal lies 17 meV per atom above another structure of this formula, one from the Materials Project in space group Ia-3."], "on_the_method": {"known_error": "This sort of defect wasn't checked systematically, but donors' levels deeper than 0.1 eV were 0.4 eV from measured ones on average, and anion vacancies' 0.2 eV."}}, "run_times": {"this_property": ["Our DFT code, r²SCAN DFPT permittivity and Born charges with their ground state (10 atoms, 5×5×5 k-mesh, further k-points of its own for the field's response): 15 s on 16 vCPUs (AMD EPYC).", "Our DFT code, RPA@r²SCAN dielectric matrix at one q-point with its ground state (10 atoms, 4 k-points, 755 empty bands, 150 eV screening cutoff): 8 s on 16 vCPUs (AMD EPYC).", "Our DFT code, DD-RSH-CAM single point (10 atoms, 108 k-points): 38 s on 16 vCPUs (Intel Xeon).", "Our DFT code, DD-RSH-CAM's screened stand-in single point with band energies (10 atoms, 108 k-points, bands at 1 k-point): 52 s on 16 vCPUs (Intel Xeon).", "Our DFT code, r²SCAN single point (10 atoms, 4×4×4 k-mesh): 5 s on 4 vCPUs (Intel Xeon 6975P-C).", "Our DFT code, HSE06 single point with band energies (10 atoms, 108 k-points, bands at 1 k-point): 48 s on 16 vCPUs (Intel Xeon).", "Our DFT code, r²SCAN single point with band energies (10 atoms, 100 k-points, bands at 4 k-points): 6 s on 4 vCPUs (Intel Xeon).", "Our DFT code, r²SCAN DFPT Γ-point phonons, permittivity and Born charges with their ground state (10 atoms, 5×5×5 k-mesh, further k-points of its own for the field's response): 27 s on 16 vCPUs (AMD EPYC).", "pydefect, finite-size charge corrections, 23 runs: 2 to 3 s each on 4 vCPUs, summing to 52 s.", "Its runs, timed or not, include those on the perfect crystal, and the semilocal search for the defect's structures."]}}